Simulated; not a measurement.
{"formula": "Ta3Nb3Sn2", "space_group": "Pmm2", "property": "plasma frequency and Fermi velocity", "method": {"name": "r²SCAN", "program": "The DFT code and BoltzTraP2 26.3.1", "known_error": "In our tests on 28 metals, its plasma frequencies missed the measured ones by 13% in the median and were mostly too high, most of all in the magnets Fe and FeSn, at 1.7 and 2.6 times the measured."}, "notes": ["BoltzTraP2 interpolated the bands from 588 irreducible k-points. The sums over the Fermi surface are at 300 K, without spin–orbit coupling. The plasma frequency is Drude's, unscreened. All electrons are taken to have one mean free path λ, which isn't calculated. Correlations that make electrons heavier are left out."], "values": {"plasma_frequency_eV": 3.38, "rms_fermi_velocity_1e5_m_per_s": 2.65, "resistivity_times_mean_free_path_1e-16_ohm_m2": 12.4, "lowest_plasma_frequency_eV": 3.27, "highest_plasma_frequency_eV": 3.49, "resistivity_times_mean_free_path_along_best_axis_1e-16_ohm_m2": 12.0, "resistivity_times_mean_free_path_along_worst_axis_1e-16_ohm_m2": 13.0}, "structure": {"cell": {"a": 5.235, "b": 5.358, "c": 5.303}, "sites": [["Ta", "1a", 0, 0, 0], ["Ta", "2h", 0.5, 0.247, 0.2416], ["Nb", "1a", 0, 0, 0.4876], ["Nb", "2f", 0.2537, 0.5, 0.7445], ["Sn", "1b", 0, 0.5, 0.2447], ["Sn", "1c", 0.5, 0, 0.7416]], "relaxed_in": "r²SCAN", "starting_structure": "a calculated one from the Open Quantum Materials Database"}, "ground_state": {"method": "r²SCAN", "program": "dft", "energy_above_hull_meV_per_atom": 2, "magnetic_order": "none"}, "notes_on_the_results": {"notes": ["The plasma frequency is 3.49 eV along a, 3.37 along b and 3.27 along c, with a root mean square of 3.38. On their own k-mesh, these sums have 1.16 states per eV and atom at the Fermi level.", "The resistivity times λ is 12.0 × 10⁻¹⁶ Ω m² along a, 12.4 along b and 13.0 along c, with a harmonic mean of 12.4."]}, "run_times": {"this_property": ["r²SCAN single point with band energies (8 atoms, 288 k-points, bands at 96 k-points): 27 s on 4 vCPUs (AMD EPYC).", "r²SCAN single point with band energies, 4 runs (8 atoms, 288 k-points): from 10 s (bands at 244 k-points) to 24 s (bands at 320 k-points) on 16 vCPUs (AMD EPYC), summing to 75 s.", "BoltzTraP2, band interpolation and Boltzmann transport, 3 runs (8 atoms, 10 bands): from 4 s (96 irreducible k-points) to 6 s (588 irreducible k-points) on 4 vCPUs (AMD EPYC), summing to 15 s.", "Together these used 23 vCPU-minutes."]}}